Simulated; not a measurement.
{"formula": "FeTiTaO6", "space_group": "P4_2nm", "property": "a calculation that gave no result", "of": {"calculation": "magnetocrystalline anisotropy", "settings": {"functional": "r2SCAN", "self-consistent": false}}, "method": {"name": "magnetocrystalline anisotropy, for the crystal as relaxed in r²SCAN+U (U = 2.5 eV on Fe and 1.4 eV on Ti)", "program": "dft"}, "notes": ["The remaining notes are on the crystal's structure and ground state.", "In our tests on oxides, the gap in r²SCAN with a U missed measured ones by 0.5 eV on average, and was about as often too wide as too narrow.", "r²SCAN+U can choose the wrong magnetic order, or give one to a crystal that really has none."], "structure": {"cell": {"a": 4.654, "c": 9.057}, "sites": [["Fe", "2a", 0, 0, 0], ["Ti", "2a", 0, 0, 0.3319], ["Ta", "2a", 0, 0, 0.6661], ["O", "4c", 0.1928, 0.1928, 0.4977], ["O", "4c", 0.1971, 0.1971, 0.1698], ["O", "4c", 0.2004, 0.2004, 0.8282]], "relaxed_in": "r²SCAN+U (U = 2.5 eV on Fe and 1.4 eV on Ti)", "starting_structure": "a calculated one from the Materials Project"}, "ground_state": {"method": "r²SCAN+U", "program": "dft", "energy_above_hull_meV_per_atom": 14, "magnetic_order": "antiferromagnetic"}, "notes_on_the_results": {"notes": ["The anisotropy is not settled, since the spins' response to spin–orbit coupling comes out unstable. An unstable response may be the method's fault, or the calculated collinear order may be no minimum."]}, "run_times": {"this_calculation": ["r²SCAN single point with force-theorem magnetic anisotropy, stopped by an error, 3 runs (36 atoms, 45 k-points, spin-polarised): 2.2 to 3.0 min each on 16 vCPUs (AMD EPYC), summing to 7.6 min."]}}